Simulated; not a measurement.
{"formula": "MoO2", "space_group": "P2_1/c", "property": "relaxed structure and ground state", "method": {"name": "optB88-vdW", "program": "VASP 6.6.1", "in_general": "The crystal is relaxed with density functional theory in VASP, a plane-wave PAW code, using optB88-vdW, a nonlocal van der Waals functional, with spin. DFT starts from a learned potential's guess (PET-MAD or PET-OMat) where that lies near the starting structure, and from the starting structure too where the guess goes far. A few collinear magnetic orders are tried wherever a moment survives, and the relaxation keeps the starting symmetry unless such an order lowers it. All this is at 0 K, for perfectly ordered crystals, without zero-point energy, spin–orbit coupling or a Hubbard U. VASP gives the energies, forces and stresses, and our own optimiser moves the atoms and the cell, with the stress corrected for the finite cutoff."}, "structure": {"cell": {"a": 5.572, "b": 4.893, "c": 5.66, "beta": 119.98}, "sites": [["Mo", "4e", 0.2311, 0.0071, 0.215], ["O", "4e", 0.1119, 0.7178, 0.3778], ["O", "4e", 0.391, 0.1966, 0.5929]], "relaxed_in": "optB88-vdW", "starting_structure": "a calculated one from the Materials Project", "before_relaxation": {"space_group": "P2_1/c", "cell": {"a": 5.541, "b": 4.869, "c": 5.641, "beta": 120.18}, "sites": [["Mo", "4e", 0.2299, 0.0078, 0.2132], ["O", "4e", 0.1118, 0.719, 0.3777], ["O", "4e", 0.3906, 0.1979, 0.5917]]}}, "values": {"volume_Å3_per_atom": 11.14, "density_g_per_cm3": 6.36, "formation_energy_eV_per_atom": -2.197, "band_gap_eV": 0.0, "magnetic_order": "none"}, "notes_on_the_results": {"notes": ["Relaxed MoO₂: space group P2_1/c, 12 atoms in the primitive cell, 11.14 Å³ per atom, 6.36 g/cm³", "Neighbours: Mo has 6 O at 1.98 to 2.08 Å and 1 Mo at 2.51 Å [MoO₆ octahedron, angles 83 to 102°]. O1 has 3 Mo (1 at 1.98, 1 at 2.00 and 1 at 2.01 Å). O2 has 3 Mo (1 at 2.00 and 2 at 2.08 Å).", "Formation energy: −2.197 eV per atom, from bcc Mo (space group Im-3m) and O₂ molecules.", "Magnetism: no moments. No lower state came from starting with parallel or opposed spins.", "Band gap (optB88-vdW): none, so it is a metal. Its electrons could fill whole bands, but these overlap the next by at least 1.00 eV. The density of states at the Fermi level, averaged over about 0.1 eV, is 0.19 per eV per atom."]}, "run_times": {"this_calculation": ["VASP, optB88-vdW single point, 7 runs (12 atoms): from 39 s (96 k-points, light settings) to 3.2 min (320 k-points) on 16 vCPUs (AMD EPYC), summing to 14 min.", "VASP, optB88-vdW single point, 2 runs (24 atoms, 48 k-points, spin-polarised, light settings): 94 s to 2.4 min each on 32 vCPUs (AMD EPYC).", "The learned potential PET-OMat, finite-difference Hessian to precondition DFT's relaxation, 2 runs (12 atoms): 9 s each on 4 vCPUs (AMD EPYC).", "VASP, optB88-vdW relaxation, 2 runs (12 atoms): 5.9 min (144 k-points, 6 steps) and 6.7 min (320 k-points, 3 steps) on 16 vCPUs (AMD EPYC).", "VASP, optB88-vdW single point with band energies (12 atoms, 320 k-points, bands at 281 k-points): 5.6 min on 16 vCPUs (AMD EPYC).", "Together these used 11 vCPU-hours."]}}